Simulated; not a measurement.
{"formula": "RbBiHg2Br8", "space_group": "P-1", "property": "Bader charges", "method": {"name": "r²SCAN+rVV10, with Bader's analysis of the density", "program": "our DFT code", "known_error": "In our tests on over 100 crystals, our DFT code's and VASP's mean charges of an element differed by 0.01 e in the median, and by about 0.3 e at most, in perchlorates, where our DFT code's match a calculation with all the electrons."}, "notes": ["Sites are numbered by element in the order of the structure's list, and are given only where an element's atoms differ by 0.05 e or more.", "A Bader charge is not an oxidation state: in a salt it's usually smaller, and in an alloy it also counts how the atoms share the space.", "Our own script averages the atoms' charges, and gives any maximum of the density on a bond between two like atoms of a non-metal or metalloid to those atoms.", "The values leave out spin–orbit coupling."], "caution": "The crystal's structure or ground state is in some doubt; see the notes after the results.", "structure": {"cell": {"a": 6.719, "b": 7.037, "c": 9.995, "alpha": 115.04, "beta": 93.07, "gamma": 101.09}, "sites": [["Rb", "1a", 0, 0, 0], ["Bi", "1b", 0, 0, 0.5], ["Hg", "2i", 0.4836, 0.2376, 0.794], ["Br", "2i", 0.0826, 0.703, 0.2147], ["Br", "2i", 0.1753, 0.8106, 0.6639], ["Br", "2i", 0.4, 0.2756, 0.5521], ["Br", "2i", 0.5093, 0.2789, 0.0593]], "relaxed_in": "r²SCAN+rVV10", "starting_structure": "a calculated one from the Alexandria database"}, "values": {"mean_charges_e": {"Rb": 0.87, "Bi": 1.52, "Hg": 0.73, "Br": -0.48}, "charges_of_unlike_sites_e": {"Br1": -0.56, "Br2": -0.55, "Br3": -0.39, "Br4": -0.42}, "mean_basin_volumes_Å3": {"Rb": 30.4, "Bi": 21.8, "Hg": 23.8, "Br": 38.0}}, "ground_state": {"method": "r²SCAN+rVV10", "program": "our DFT code", "energy_above_hull_meV_per_atom": 47, "magnetic_order": "none"}, "notes_on_the_results": {"notes": ["The basins leave out 3% of the cell, where the density is under 0.001 electrons per bohr³.", "The remaining notes are on the crystal's structure and ground state.", "The crystal's relaxation moved far from the starting structure.", "Spin–orbit coupling narrows the gap in r²SCAN+rVV10 little, if at all. In our tests on such compounds of Pb, Bi or Po, that gap was typically 20 to 30% narrower than HSE06's, which may itself be too wide."]}, "run_times": {"this_property": ["Our DFT code, r²SCAN+rVV10 single point with Bader charges (12 atoms, 112 k-points): 27 s on 16 vCPUs (Intel Xeon)."]}}